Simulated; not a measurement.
{"formula": "BaAgGaF6", "space_group": "P312", "property": "elastic stiffness", "method": {"name": "r²SCAN, from the stresses under strains of about 1% with the atoms relaxed, at 0 K", "program": "dft", "known_error": "In our tests of r²SCAN on semiconductors and insulators without moments, the bulk modulus was typically 6% from the measured one (167 crystals), and the shear modulus 4%, mostly too high (57)."}, "notes": ["The constants are the independent ones, in Voigt's notation, with x along a and y in the plane of a and b.", "The first three moduli are a polycrystal's, as Hill's means of Reuss's and Voigt's bounds, and they give the sound speeds and the Debye temperature. The hydrostatic bulk modulus is a single crystal's, in the limit of zero pressure. The minimum conductivity is Cahill's estimate of what vibrations alone would carry in the same solid fully disordered, at high temperature, and isn't the crystal's.", "An elastically stable crystal can still have unstable vibrations.", "The remaining notes are on the crystal's structure and ground state.", "r²SCAN puts Cu's and Ag's filled d levels too high, so such a compound's gap is typically 1 to 2 eV too narrow, and can close."], "caution": "Some of these results are doubtful; see the notes after them.", "structure": {"cell": {"a": 5.794, "c": 5.236}, "sites": [["Ag", "1a", 0, 0, 0], ["Ba", "1d", "1/3", "2/3", 0.5], ["Ga", "1e", "2/3", "1/3", 0], ["F", "6l", 0.4003, 0.0627, 0.7918]], "relaxed_in": "r²SCAN", "starting_structure": "a calculated one from the Alexandria database"}, "values": {"bulk_modulus_GPa": 55.5, "shear_modulus_GPa": 12.9, "young_modulus_GPa": 36.0, "poisson_ratio": 0.39, "elastically_stable": true, "elastic_constants_GPa": {"C11": 83.4, "C12": 68.4, "C13": 43.2, "C33": 55.0, "C44": 24.4, "C15": 5.5}, "density_g_per_cm3": 4.68, "hydrostatic_bulk_modulus_GPa": 51.9, "bulk_modulus_bounds_GPa": [51.9, 59.0], "shear_modulus_bounds_GPa": [10.1, 15.7], "universal_anisotropy_index": 2.9, "bulk_over_shear_modulus": 4.29, "young_moduli_along_x_y_z_GPa": [21.8, 21.8, 30.4], "linear_compressibilities_along_x_y_z_per_TPa": [2.56, 2.56, 14.2], "longitudinal_sound_speed_km_per_s": 3.94, "transverse_sound_speed_km_per_s": 1.66, "mean_sound_speed_km_per_s": 1.88, "debye_temperature_K": 218, "minimum_lattice_thermal_conductivity_W_per_m_K": 0.61}, "ground_state": {"method": "r²SCAN", "program": "dft", "energy_above_hull_meV_per_atom": 51, "magnetic_order": "none"}, "notes_on_the_results": {"notes": ["The crystal is so anisotropic that its polycrystal's shear modulus, and what follows from that, is only a rough guide."]}, "run_times": {"this_property": ["r²SCAN relaxation in a fixed cell for the elastic constants, 4 runs (9 atoms, 150 k-points, 5 steps): 14 to 16 s each on 16 vCPUs (AMD EPYC), summing to 60 s.", "r²SCAN relaxation in a fixed cell for the elastic constants (9 atoms, 150 k-points, 2 steps): 17 s on 4 vCPUs (AMD EPYC).", "Together these used 17 vCPU-minutes."]}}